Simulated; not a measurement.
{"formula": "Ag2W2O7", "space_group": "C2/m", "property": "relaxed structure and formation energy", "method": {"name": "r²SCAN", "program": "our DFT code", "known_error": "On oxides and halides in our tests, it missed measured formation enthalpies by 0.07 eV per atom and volumes by 1% on average. Its competing phases and elements may have used any of our builds. Put on one zero, their energies agreed within 0.13 meV per atom in nine of ten, but about one magnetic run in fifty ended in another state."}, "notes": ["The values with spin–orbit coupling rest on a further run, with no atom moved. All the others leave it out. In our tests on six compounds, our DFT code and VASP differed by 0.01 eV per atom on average in the coupling's effect on the formation energy.", "The hull is built from a list of measured and predicted phases of these elements, in the same method. Most of those were relaxed by a learned potential and then loosely by DFT, which in a few left the potential's cell as it was.", "In our tests the cohesive energies of 22 transition metals missed by 0.4 eV per atom on average, and a compound carries its elements' errors in proportion.", "A label such as O1 counts that element's sites, in the structure's order.", "The formation energy is relative to fcc Ag, bcc W and O₂ molecules.", "r²SCAN puts Cu's and Ag's filled d levels too high, so such a compound's gap is typically 0.8 to 1.5 eV too narrow, and can close."], "values": {"formation_energy_eV_per_atom": -1.679, "energy_above_hull_meV_per_atom": 66, "cohesive_energy_eV_per_atom": 5.46, "band_gap_eV": 2.16, "gap_is_direct": false, "least_direct_gap_eV": 2.3, "density_g_per_cm3": 6.61, "volume_Å3_per_atom": 15.89, "magnetic_order": "none", "formation_energy_with_spin_orbit_eV_per_atom": -1.667, "band_gap_with_spin_orbit_eV": 2.07, "least_direct_gap_with_spin_orbit_eV": 2.2, "dimensions_of_bonding": 3, "is_polar": false, "nearest_neighbours_Å": {"W–O": 1.76, "Ag–O": 2.33}, "neighbours": {"Ag": "6 O (2 at 2.33, 2 at 2.49 and 2 at 2.52 Å) and 1 Ag at 3.17 Å", "W": "5 O (4 at 1.76 to 1.88 and 1 at 2.22 Å) [distorted WO₅ trigonal bipyramid]", "O1": "2 W at 1.88 Å (180° apart)", "O2": "2 W at 1.84 and 2.22 Å (106° apart) and 2 Ag at 2.49 Å", "O3": "1 W at 1.76 Å and 2 Ag at 2.33 and 2.52 Å"}, "shortest_distances_of_other_pairs_Å": {"W–W": 3.26, "Ag–W": 3.55}, "lowest_mixture_of_other_formulas": [{"formula": "Ag2WO4", "space_group": "Pnnm", "share_of_atoms": 0.636, "formation_energy_eV_per_atom": -1.41, "structure_is_from": "the Materials Project"}, {"formula": "WO3", "space_group": "Pbcn", "share_of_atoms": 0.364, "formation_energy_eV_per_atom": -2.313, "structure_is_from": "the Materials Project"}], "energy_above_that_mixture_meV_per_atom": 59}, "measured": ["Measured on Ag2W2O7 (P-1): volume 13.88 Å³/atom (diffraction)."], "structure": {"cell": {"a": 6.601, "b": 8.959, "c": 6.032, "beta": 101.44}, "sites": [["Ag", "4g", 0, 0.3231, 0], ["W", "4i", 0.2519, 0, 0.3997], ["O", "2c", 0, 0, 0.5], ["O", "4i", 0.4322, 0, 0.6751], ["O", "8j", 0.2252, 0.1632, 0.2349]], "relaxed_in": "r²SCAN", "before_relaxation": {"source": "a calculated one from the Alexandria database", "space_group": "C2/m", "cell": {"a": 6.387, "b": 10.144, "c": 6.15, "beta": 96.04}, "sites": [["Ag", "4g", 0, 0.2928, 0], ["W", "4i", 0.2676, 0, 0.3809], ["O", "2c", 0, 0, 0.5], ["O", "4i", 0.4162, 0, 0.6708], ["O", "8j", 0.231, 0.1481, 0.2191]]}}, "notes_on_the_results": {"notes": ["DFT reaches this structure both by itself and after a learned potential has taken the relaxation's first steps. No distortion of lower symmetry was looked for, except any that an order of spins or orbitals brings, so the crystal may be unstable against one.", "Through its 6 O, Ag shares edges with 3 Ag and 2 W, and corners with 4 W. Through its 5 O, W shares edges with 2 Ag and 1 W, and corners with 4 Ag and 1 W (W–O–W 180°).", "The crystal lies 66 meV per atom above another structure of this formula, a measured one (COD 4027815) in space group P-1. That structure has a formation energy of −1.746 eV per atom and 13.7 Å³ per atom, and is listed with 22 atoms in its primitive cell. On its own mesh of k-points, that structure's gap is 1.8 eV in r²SCAN.", "No moments survive from a start with parallel spins.", "The band gap is indirect, from Γ to a point near k = (0.57, 0.06, −0.03). The least direct gap lies at a point near k = (0.5, 0.1, −0.16). Here k is in the reciprocal axes of the conventional cell."]}, "run_times": {"relaxation_and_ground_state": ["The learned potential PET-MAD, first guess at the structure, which DFT may not use (11 atoms): 12 s on 4 vCPUs (Intel Xeon).", "Our DFT code, r²SCAN single point, 4 runs (11 atoms): from 8 s (36 k-points) to 16 s (216 k-points) on 4 vCPUs (Intel Xeon), summing to 55 s.", "Our DFT code, r²SCAN relaxation, 3 runs (11 atoms): from 9 s (36 k-points, 2 steps) to 14 s (60 k-points, 9 steps) on 4 vCPUs, summing to 35 s.", "Our DFT code, r²SCAN single point with band energies (11 atoms, 60 k-points, bands at 110 k-points): 5 s on 16 vCPUs (AMD EPYC).", "Our DFT code, r²SCAN single point with band energies, 2 runs (11 atoms, 60 k-points): 11 s (bands at 15 k-points) and 15 s (bands at 39 k-points) on 4 vCPUs (Intel Xeon).", "Our DFT code, r²SCAN+SOC single point with band energies (11 atoms, 36 k-points, bands at 12 k-points): 6 s on 16 vCPUs (AMD EPYC).", "Together these used 11 vCPU-minutes."]}}